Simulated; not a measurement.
{"material": "amorphous SiO₂/largely crystalline HfO₂ with an oxide layer of 75% Ti and 25% Pm", "family": "dipole layers between amorphous silica and largely crystalline hafnia", "design": {"dopant": "Ti", "codopant": "Pm", "share": 25}, "added_cations_1e14_per_cm2": {"Pm": 1.81, "Ti": 5.44}, "method": "Learned potentials made this structure. NEP89 quenched the two films, and PET-MAD relaxed them, and then, with every mass set to 25 u, melted the middle of the stack at 5000 K, held it at 3200 K for 4.5 ps, cooled it to 1400 K in 9 ps and then to 100 K, and relaxed it. r²SCAN in our DFT code at 500 eV (PAW, Γ point, dipole correction) then relaxed it for up to 12 steps, towards 0.12 eV/Å. Atoms tagged 0 stayed where the potentials put them, and those tagged 2 moved as one body. The undoped stacks' and crystalline oxides' values were calculated beforehand in our DFT code, with the same PAW files. A threshold shift is the vacuum step of a blank, which is the same stack with a layer of HfO₂, less this stack's. The learned potential is poor for open 4f shells, so it melted La in place of Pm, and only the DFT relaxation tells the two apart. There Pm is trivalent, with its 4f electrons held in the core, so their levels are left out of the gap.", "check_against_measurements": "This method missed its check: for six elements, differences between mean shifts were 0.32 V off, where 0.25 was allowed and predicting no change gives 0.44. That supports a large change's direction, and not its size. The other quantities are unchecked. No measured shift was compared for Pm. Measured with Ti alone, in other stacks: about +0.25 V for 1 nm of its oxide (Maeng et al., Applied Physics Letters 96, 082905, 2010).", "limits": "There is no silicon channel, gate metal or fixed charge, and the layer was put at the interface by hand. The potentials have no explicit long-range electrostatics. PET-MAD's energies favour large dipoles more than r²SCAN's do, so it probably exaggerates differences between layers. The slab's free faces can set its gap. The melt's height is fixed by an assumed volume for each oxide, which the added thickness mostly repeats.", "note": "This is one small glass. Its step scatters from glass to glass by 0.6 to 1.2 V, depending on the layer, so only the mean of many is a prediction. A state's shares are as our DFT code divides it among the atoms, and another division would give other shares.", "caution": "Some of these results are doubtful; see the notes after them.", "zero_of_the_shifts": "The blank only adds HfO₂ to HfO₂, which should shift nothing, yet its vacuum step lies 0.26 ± 0.05 V from that of the stack with no layer, for an unknown cause. So the zero of these shifts is unsure by about that much, and those from the blank were mostly more negative than the measured ones. This layer's mean shift is negative from the blank and positive from the stack with no layer, so the calculation doesn't show which way it moves a threshold.", "threshold_shift_of_all_cells_V": {"mean": -0.133, "standard_error": 0.073, "cells": 127, "mean_from_the_stack_with_no_layer": 0.135}, "r2SCAN": {"vacuum_step_hafnia_less_silica_eV": -1.379, "slab_gap_eV": 3.311, "highest_filled_state_shares": {"O": 0.95, "Si": 0.0, "Hf": 0.03, "Ti": 0.02, "Pm": 0.0}, "lowest_empty_state_shares": {"O": 0.19, "Si": 0.0, "Hf": 0.04, "Ti": 0.76, "Pm": 0.0}, "threshold_shift_V": -0.17, "largest_force_left_eV_per_angstrom": 0.064, "dopants": {"Pm": {"effective_coordination_number": 5.58, "oxygen_bond_angstrom": 2.392, "share_of_its_oxygens_on_Si": 0.42, "share_of_its_oxygens_on_Hf": 0.58}, "Ti": {"effective_coordination_number": 4.65, "oxygen_bond_angstrom": 1.902, "share_of_its_oxygens_on_Si": 0.16, "share_of_its_oxygens_on_Hf": 0.76}}, "Si_O_Si_bridges": 42, "oxygens_on_one_Si": 12, "O_O_bonds": 0}, "structure_from_the_learned_potentials": {"cell_angstrom": [10.5, 10.5, 29.0], "elements": "O O Si O O O O O O O Si O O O Si Si O O Si Si O O Si Si O O Si O Si Si O Si Si Si Si Si O Si Si O Si O Si O O O O O Si O O O O O O Si O O O O O O O Si O O Si O O O O O Hf O O Hf O O O O O Hf Hf Hf O Hf O O O O Hf O O O Hf O O Hf Hf O O O O O O O Hf O O O Hf Hf Hf O O O O O O O O Hf O O O Hf Hf Hf O Hf O Hf O O Hf O O O O Hf Hf Hf O O Ti O Ti O Ti O O O O O O O O Ti O Pm O O O Ti Ti O Pm", "tags": "01011101001011010000100101111100011100000000010100001111011111011111100021121221221111222221221111221121121221112112212122112112122221121122122111111111111111111111111", "positions_angstrom": [[8.918, 8.432, 8.338], [9.261, 3.717, 16.172], [9.775, 1.052, 7.104], [8.088, 10.181, 10.064], [9.063, 7.989, 11.114], [5.787, 0.365, 10.985], [4.837, 8.443, 7.936], [8.114, 4.916, 14.044], [6.283, 1.078, 8.552], [0.777, 1.049, 6.517], [5.138, 7.835, 13.267], [5.702, 6.305, 5.508], [0.284, 9.756, 10.111], [4.921, 6.672, 9.948], [7.134, 6.383, 6.38], [3.297, 1.161, 13.486], [3.78, 4.45, 5.253], [2.109, 9.531, 5.392], [1.842, 8.138, 6.234], [5.511, 2.351, 7.906], [6.416, 8.34, 14.144], [2.535, 3.349, 7.206], [4.111, 5.93, 5.904], [7.905, 3.828, 10.33], [6.579, 3.515, 7.684], [8.859, 8.896, 15.01], [0.555, 0.886, 9.885], [4.181, 4.682, 11.538], [4.71, 7.572, 17.47], [9.253, 9.026, 9.893], [4.159, 5.885, 7.527], [8.142, 3.76, 7.406], [2.794, 3.078, 8.776], [0.838, 2.434, 12.536], [2.577, 4.775, 11.237], [8.626, 3.668, 13.146], [8.94, 2.442, 6.805], [2.239, 0.499, 6.09], [9.228, 8.556, 6.748], [8.087, 7.658, 5.978], [5.133, 6.892, 8.371], [8.111, 5.044, 6.38], [3.501, 2.99, 5.942], [4.367, 2.756, 8.975], [4.866, 2.257, 6.432], [0.188, 1.563, 11.34], [2.849, 6.98, 5.585], [6.627, 4.793, 10.57], [3.508, 9.333, 8.266], [3.264, 0.193, 7.372], [6.653, 6.576, 7.922], [2.259, 8.384, 7.802], [7.548, 2.48, 13.332], [2.082, 6.189, 11.879], [1.77, 3.582, 11.957], [4.37, 10.138, 11.187], [0.204, 7.961, 6.29], [2.408, 4.406, 9.646], [7.518, 2.271, 10.451], [5.816, 6.551, 12.438], [4.638, 8.841, 12.098], [3.639, 10.384, 14.377], [8.663, 4.085, 8.916], [6.976, 0.816, 10.002], [3.596, 9.731, 9.821], [8.857, 4.161, 11.609], [5.394, 5.659, 11.128], [1.854, 1.781, 9.34], [10.168, 3.103, 13.527], [9.102, 10.183, 6.495], [2.8, 1.732, 5.16], [9.939, 0.973, 8.724], [10.326, 7.952, 23.414], [8.634, 7.854, 19.716], [5.136, 6.204, 16.801], [6.826, 2.704, 23.416], [1.6, 5.132, 20.202], [1.579, 3.997, 23.788], [3.326, 1.229, 22.027], [10.354, 8.056, 17.749], [10.324, 9.204, 21.83], [3.326, 2.703, 23.414], [7.025, 9.404, 15.94], [10.324, 9.445, 16.329], [8.64, 6.381, 16.211], [0.573, 4.309, 15.398], [8.576, 1.558, 23.84], [3.326, 6.48, 22.028], [6.827, 6.479, 22.028], [8.574, 9.247, 23.788], [8.576, 5.367, 22.316], [8.511, 10.448, 19.961], [10.327, 6.481, 22.024], [1.575, 1.556, 23.838], [3.007, 8.98, 15.553], [7.424, 5.155, 18.011], [1.3, 5.7, 16.503], [10.342, 3.963, 19.747], [3.326, 7.953, 23.415], [5.076, 1.557, 23.84], [5.024, 2.5, 20.156], [1.594, 2.832, 16.363], [10.326, 1.23, 22.028], [1.559, 2.706, 19.336], [5.007, 8.818, 16.423], [5.077, 6.807, 23.84], [6.739, 4.005, 19.693], [6.825, 9.202, 21.832], [10.325, 3.954, 21.834], [5.039, 7.985, 19.052], [10.415, 9.174, 19.639], [1.855, 1.408, 17.771], [6.827, 7.952, 23.415], [1.596, 7.935, 19.731], [6.822, 2.337, 18.462], [5.072, 3.998, 23.789], [8.573, 3.999, 23.79], [6.547, 10.483, 18.173], [6.826, 1.23, 22.028], [5.08, 10.318, 20.212], [8.578, 6.806, 23.84], [5.076, 0.116, 22.315], [0.101, 0.154, 18.199], [1.613, 10.371, 20.237], [3.326, 3.953, 21.83], [3.246, 9.222, 19.695], [6.871, 9.003, 19.532], [1.575, 0.117, 22.313], [5.108, 5.054, 20.153], [5.076, 5.367, 22.316], [5.075, 9.247, 23.788], [8.575, 0.118, 22.315], [6.826, 3.952, 21.832], [3.458, 0.164, 18.292], [1.564, 6.376, 18.365], [1.574, 9.248, 23.786], [9.324, 2.494, 18.877], [8.51, 4.797, 20.308], [3.326, 9.202, 21.831], [10.326, 2.703, 23.416], [3.357, 3.805, 19.705], [1.575, 5.367, 22.316], [1.575, 6.807, 23.84], [1.637, 10.362, 16.248], [8.591, 6.686, 18.058], [3.865, 2.554, 17.946], [6.144, 2.222, 14.498], [6.234, 3.626, 15.668], [8.352, 1.071, 18.365], [3.161, 5.153, 18.269], [3.435, 0.731, 11.926], [4.356, 2.33, 13.944], [3.03, 7.858, 17.522], [10.17, 5.571, 18.538], [7.336, 8.14, 17.63], [1.331, 8.143, 14.847], [0.134, 5.919, 13.919], [5.132, 1.293, 18.81], [2.43, 4.877, 14.365], [8.663, 7.254, 13.276], [1.73, 1.604, 13.605], [6.342, 0.681, 15.294], [3.787, 7.47, 14.137], [1.844, 6.471, 13.732], [7.839, 4.735, 16.088], [8.639, 0.168, 16.73], [3.891, 4.365, 16.192]]}, "structure_after_r2SCAN": {"cell_angstrom": [10.5, 10.5, 29.0], "elements": "O O Si O O O O O O O Si O O O Si Si O O Si Si O O Si Si O O Si O Si Si O Si Si Si Si Si O Si Si O Si O Si O O O O O Si O O O O O O Si O O O O O O O Si O O Si O O O O O Hf O O Hf O O O O O Hf Hf Hf O Hf O O O O Hf O O O Hf O O Hf Hf O O O O O O O Hf O O O Hf Hf Hf O O O O O O O O Hf O O O Hf Hf Hf O Hf O Hf O O Hf O O O O Hf Hf Hf O O Ti O Ti O Ti O O O O O O O O Ti O Pm O O O Ti Ti O Pm", "tags": "01011101001011010000100101111100011100000000010100001111011111011111100021121221221111222221221111221121121221112112212122112112122221121122122111111111111111111111111", "positions_angstrom": [[8.918, 8.432, 8.338], [9.255, 3.556, 15.962], [9.775, 1.052, 7.104], [8.11, 10.148, 10.051], [9.083, 7.941, 11.093], [5.819, 0.347, 10.978], [4.837, 8.443, 7.936], [8.075, 4.834, 13.885], [6.283, 1.078, 8.552], [0.777, 1.049, 6.517], [5.186, 7.75, 13.157], [5.702, 6.305, 5.508], [0.315, 9.715, 10.053], [4.918, 6.622, 9.936], [7.134, 6.383, 6.38], [3.331, 1.118, 13.434], [3.78, 4.45, 5.253], [2.109, 9.531, 5.392], [1.842, 8.138, 6.234], [5.511, 2.351, 7.906], [6.511, 8.227, 13.976], [2.535, 3.349, 7.206], [4.111, 5.93, 5.904], [7.913, 3.781, 10.301], [6.579, 3.515, 7.684], [8.95, 8.688, 14.779], [0.577, 0.848, 9.855], [4.166, 4.595, 11.491], [4.825, 7.307, 17.201], [9.275, 8.992, 9.888], [4.159, 5.885, 7.527], [8.142, 3.76, 7.406], [2.794, 3.078, 8.776], [0.866, 2.374, 12.476], [2.566, 4.744, 11.193], [8.654, 3.584, 13.043], [8.94, 2.442, 6.805], [2.239, 0.499, 6.09], [9.228, 8.556, 6.748], [8.087, 7.658, 5.978], [5.133, 6.892, 8.371], [8.111, 5.044, 6.38], [3.501, 2.99, 5.942], [4.367, 2.756, 8.975], [4.866, 2.257, 6.432], [0.197, 1.476, 11.324], [2.849, 6.98, 5.585], [6.609, 4.698, 10.534], [3.508, 9.333, 8.266], [3.264, 0.193, 7.372], [6.653, 6.576, 7.922], [2.259, 8.384, 7.802], [7.614, 2.364, 13.204], [2.1, 6.16, 11.828], [1.756, 3.531, 11.867], [4.41, 10.104, 11.155], [0.204, 7.961, 6.29], [2.392, 4.424, 9.599], [7.571, 2.222, 10.426], [5.827, 6.433, 12.382], [4.7, 8.778, 12.008], [3.729, 10.334, 14.289], [8.663, 4.085, 8.916], [7.003, 0.784, 9.983], [3.595, 9.727, 9.812], [8.907, 4.125, 11.534], [5.379, 5.565, 11.076], [1.865, 1.771, 9.333], [10.195, 3.051, 13.452], [9.102, 10.183, 6.495], [2.8, 1.732, 5.16], [9.939, 0.973, 8.724], [10.436, 7.642, 23.113], [8.726, 7.572, 19.477], [5.19, 5.957, 16.463], [6.935, 2.395, 23.115], [1.721, 4.862, 19.907], [1.688, 3.688, 23.487], [3.435, 0.919, 21.726], [10.429, 7.84, 17.515], [10.434, 8.894, 21.529], [3.436, 2.393, 23.113], [7.128, 9.246, 15.745], [10.442, 9.216, 16.057], [8.715, 6.205, 15.987], [0.58, 4.214, 15.278], [8.686, 1.249, 23.539], [3.435, 6.17, 21.727], [6.937, 6.169, 21.727], [8.684, 8.938, 23.487], [8.686, 5.057, 22.014], [8.621, 10.175, 19.685], [10.436, 6.172, 21.723], [1.684, 1.247, 23.537], [3.125, 8.893, 15.432], [7.496, 4.988, 17.8], [1.353, 5.708, 16.208], [10.463, 3.693, 19.459], [3.436, 7.643, 23.114], [5.185, 1.247, 23.539], [5.092, 2.21, 19.849], [1.641, 2.775, 16.226], [10.435, 0.921, 21.727], [1.68, 2.428, 19.125], [5.124, 8.608, 16.227], [5.186, 6.497, 23.539], [6.857, 3.753, 19.398], [6.935, 8.893, 21.531], [10.435, 3.644, 21.533], [5.184, 7.684, 18.781], [10.522, 8.931, 19.361], [1.953, 1.212, 17.509], [6.937, 7.642, 23.114], [1.693, 7.67, 19.477], [6.948, 2.084, 18.215], [5.181, 3.688, 23.488], [8.682, 3.689, 23.489], [6.668, 10.238, 17.878], [6.936, 0.92, 21.727], [5.185, 10.037, 19.896], [8.688, 6.497, 23.539], [5.185, -0.193, 22.014], [0.178, -0.084, 17.953], [1.743, 10.101, 19.932], [3.435, 3.643, 21.529], [3.352, 8.947, 19.376], [6.971, 8.748, 19.257], [1.684, -0.192, 22.012], [5.208, 4.773, 19.85], [5.185, 5.058, 22.015], [5.185, 8.937, 23.487], [8.684, -0.192, 22.014], [6.935, 3.642, 21.531], [3.555, -0.098, 17.964], [1.674, 6.141, 18.112], [1.684, 8.938, 23.485], [9.47, 2.249, 18.556], [8.634, 4.507, 20.015], [3.436, 8.892, 21.53], [10.436, 2.393, 23.115], [3.461, 3.545, 19.393], [1.685, 5.058, 22.015], [1.684, 6.497, 23.539], [1.694, 10.271, 16.0], [8.738, 6.488, 17.836], [3.957, 2.307, 17.617], [6.201, 2.073, 14.351], [6.251, 3.438, 15.541], [8.495, 0.818, 18.087], [3.228, 4.876, 17.933], [3.47, 0.699, 11.881], [4.365, 2.3, 13.912], [3.152, 7.651, 17.331], [10.291, 5.295, 18.239], [7.479, 7.94, 17.383], [1.392, 8.072, 14.761], [0.125, 5.844, 13.778], [5.238, 1.033, 18.497], [2.453, 4.746, 14.209], [8.65, 7.099, 13.162], [1.769, 1.568, 13.554], [6.396, 0.526, 15.117], [3.835, 7.425, 14.028], [1.838, 6.382, 13.683], [7.844, 4.59, 15.904], [8.758, 0.002, 16.435], [3.948, 4.104, 15.898]]}, "notes_on_the_results": {"known_limit": "Where our DFT code holds a lanthanide's 4f shell in the core, it uses pslibrary's PAW files with an added f projector. That projector was set by agreement with VASP, so a repeat in VASP isn't wholly independent. "}, "run_times": ["melt and quench of 2 cells with the learned potential PET-MAD, 64 runs (167 atoms): 2,032 to 8,424 s each on 4 vCPUs (AMD EPYC, Intel Xeon).", "r²SCAN relaxation in our DFT code, 128 runs (167 atoms): 123 to 1,285 s each on 16 vCPUs (AMD EPYC, Intel Xeon).", "HSE06 single point in our DFT code, 4 runs (167 atoms): 502 to 1,219 s each on 16 vCPUs (AMD EPYC, Intel Xeon)."]}